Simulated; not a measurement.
{"formula": "Cs4Rb3KBr8", "space_group": "R-3m", "property": "spin–orbit splittings at the band edges", "method": {"name": "r²SCAN with spin–orbit coupling", "program": "dft", "known_error": "In our tests on 11 semiconductors with no atom heavier than tellurium, r²SCAN's split-off energies were typically 5% under the measured ones (in Carrier and Wei, arXiv:cond-mat/0403409), while its gaps are usually too narrow, and its spin splittings have had only one test against measurement (Sakano et al., arXiv:1205.3005)."}, "notes": ["The bands, and so the gap, were made self-consistent with spin–orbit coupling, with no atom moved.", "The crystal has an inversion, which with time reversal keeps every level twofold, so no band's spins are split.", "The remaining notes are on the crystal's structure and ground state.", "The gap of a halide in r²SCAN+rVV10 is typically 25 to 35% too narrow, by our tests."], "caution": "Some of these results are doubtful; see the notes after them.", "values": {"r²SCAN_gap_without_the_coupling_eV": 4.97, "r²SCAN_gap_with_the_coupling_eV": 4.81, "valence_top_at": "Γ", "conduction_bottom_at": "Γ", "valence_spin_splitting_meV": 0, "valence_spin_splitting_coefficient_α_eV_Å": 0, "conduction_spin_splitting_meV": 0, "conduction_spin_splitting_coefficient_α_eV_Å": 0}, "structure": {"cell": {"a": 9.854, "c": 24.42}, "sites": [["Cs", "3a", 0, 0, 0], ["Cs", "9e", 0.5, 0, 0], ["Rb", "9d", 0.5, 0, 0.5], ["K", "3b", 0, 0, 0.5], ["Br", "6c", 0, 0, 0.2446], ["Br", "18h", 0.1638, 0.8362, 0.5767]], "relaxed_in": "r²SCAN+rVV10", "starting_structure": "a calculated one from the Alexandria database"}, "ground_state": {"method": "r²SCAN+rVV10", "program": "dft", "energy_above_hull_meV_per_atom": 28, "magnetic_order": "none"}, "notes_on_the_results": {"notes": ["Without the coupling, the valence edge at Γ has three levels within 12 meV. With it, the second pair of levels there lies 11 meV lower than the first, and the third 78 meV lower. The closest fit to one threefold level has a split-off energy of 72 meV. That doesn't count as a value, since without the coupling another level lies only 71 meV beyond them, and may be among those pairs.", "Without the coupling, the conduction edge isn't a threefold level that lies clear of the other bands, so it gets no split-off energy."]}, "run_times": {"this_property": ["r²SCAN single point, 2 runs (16 atoms): 13 s (16 k-points) and 30 s (4×4×4 k-mesh) on 4 vCPUs (Intel Xeon).", "r²SCAN single point with band energies (16 atoms, 16 k-points, bands at 26 k-points): 8 s on 16 vCPUs (Intel Xeon).", "r²SCAN single point with band energies (16 atoms, 16 k-points, bands at 4 k-points): 16 s on 4 vCPUs (Intel Xeon).", "r²SCAN+SOC single point with band energies (16 atoms, 16 k-points, with a search for the band edges over many further k-points): 17 s on 16 vCPUs (AMD EPYC).", "Together these used 11 vCPU-minutes."]}}